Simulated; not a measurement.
{"material": "amorphous SiO₂/largely crystalline HfO₂ with an oxide layer of 50% Sc and 50% Y", "family": "dipole layers between amorphous silica and largely crystalline hafnia", "design": {"dopant": "Y", "codopant": "Sc", "share": 50}, "added_cations_1e14_per_cm2": {"Sc": 3.63, "Y": 3.63}, "method": "Learned potentials made this structure. NEP89 quenched the two films, and PET-MAD relaxed them, and then, with every mass set to 25 u, melted the middle of the stack at 5000 K, held it at 3200 K for 4.5 ps, cooled it to 1400 K in 9 ps and then to 100 K, and relaxed it. r²SCAN at 500 eV (PAW, Γ point, dipole correction) then relaxed it for up to 12 steps, towards 0.12 eV/Å. Atoms tagged 0 stayed where the potentials put them, and those tagged 2 moved as one body. The undoped stacks' and crystalline oxides' values were calculated beforehand in the DFT code, with the same PAW files. A threshold shift is the vacuum step of a blank, which is the same stack with a layer of HfO₂, less this stack's.", "check_against_measurements": "This method missed its check: for six elements, differences between mean shifts were 0.32 V off, where 0.25 was allowed and predicting no change gives 0.44. That supports a large change's direction, and not its size. The other quantities are unchecked. Measured with Sc alone, in other stacks: −0.05 V for a whole film of its oxide, with fixed charge taken out (Adachi et al., ECS Transactions 11(4), 157, 2007). Measured with Y alone, in other stacks: −0.14 V for 0.1 nm of its oxide, and −0.22 V for 0.7 nm (Zheng et al., IEEE Transactions on Electron Devices, 2022).", "limits": "There is no silicon channel, gate metal or fixed charge, and the layer was put at the interface by hand. The potentials have no explicit long-range electrostatics. PET-MAD's energies favour large dipoles more than r²SCAN's do, so it probably exaggerates differences between layers. The slab's free faces can set its gap. The melt's height is fixed by an assumed volume for each oxide, which the added thickness mostly repeats.", "note": "This is one small glass. Its step scatters from glass to glass by 0.6 to 1.2 V, depending on the layer, so only the mean of many is a prediction. A state's shares are as the DFT code divides it among the atoms, and another division would give other shares.", "zero_of_the_shifts": "The blank only adds HfO₂ to HfO₂, which should shift nothing, yet its vacuum step lies 0.26 ± 0.05 V from that of the stack with no layer, for an unknown cause. So the zero of these shifts is unsure by about that much, and those from the blank were mostly more negative than the measured ones.", "threshold_shift_of_all_cells_V": {"mean": -0.287, "standard_error": 0.081, "cells": 128, "mean_from_the_stack_with_no_layer": -0.023}, "r2SCAN": {"vacuum_step_hafnia_less_silica_eV": -0.323, "slab_gap_eV": 4.108, "highest_filled_state_shares": {"O": 0.95, "Si": 0.0, "Hf": 0.05, "Sc": 0.0, "Y": 0.0}, "lowest_empty_state_shares": {"O": 0.25, "Si": 0.03, "Hf": 0.01, "Sc": 0.7, "Y": 0.01}, "threshold_shift_V": -0.643, "largest_force_left_eV_per_angstrom": 0.082, "dopants": {"Sc": {"effective_coordination_number": 4.33, "oxygen_bond_angstrom": 2.047, "share_of_its_oxygens_on_Si": 0.62, "share_of_its_oxygens_on_Hf": 0.31}, "Y": {"effective_coordination_number": 5.16, "oxygen_bond_angstrom": 2.267, "share_of_its_oxygens_on_Si": 0.53, "share_of_its_oxygens_on_Hf": 0.29}}, "Si_O_Si_bridges": 41, "oxygens_on_one_Si": 14, "O_O_bonds": 0}, "HSE06_on_that_structure": {"vacuum_step_hafnia_less_silica_eV": -0.371, "slab_gap_eV": 5.23}, "structure_from_the_learned_potentials": {"cell_angstrom": [10.5, 10.5, 29.0], "elements": "O Si Si Si O O O Si O O O O O O O Si O O Si Si O O Si O O Si O O Si O Si O Si O Si O O O Si O O O O O Si Si O O O Si O O O O Si O O Si O O O O O Si O Si O Si Si Si O O O O Hf O O O Hf Hf O Hf O Hf Hf O O Hf O O O O Hf O O O O Hf Hf O O O Hf O O Hf O O O O Hf O Hf Hf O O Hf Hf Hf O O O O O O O O O Hf O O Hf Hf Hf Hf O O O O Hf O O O O O O Sc O Y O Y Y Sc O O O O Y Sc O O Sc O O", "tags": "00010101100101010011101101110001011110000001000010010101011110101100010112121211111222221212111212222222112122211212121121221211112122121122211111111111111111111111", "positions_angstrom": [[7.743, 0.365, 5.591], [9.655, 6.299, 8.21], [7.18, 1.645, 6.466], [8.598, 6.225, 10.888], [1.966, 5.513, 5.794], [2.745, 4.079, 9.675], [10.245, 7.582, 7.425], [2.07, 9.132, 10.341], [1.064, 10.334, 10.856], [6.762, 8.245, 5.397], [7.498, 1.3, 8.044], [9.526, 1.228, 10.75], [8.402, 5.485, 7.56], [5.505, 10.467, 12.196], [0.429, 5.288, 8.132], [4.068, 2.64, 16.332], [3.124, 0.401, 6.818], [3.268, 7.054, 7.556], [0.54, 7.678, 14.889], [2.029, 3.831, 11.062], [7.103, 6.783, 11.105], [9.973, 4.476, 5.84], [5.521, 6.535, 11.169], [4.988, 7.701, 12.164], [5.882, 6.712, 7.384], [0.794, 6.648, 12.012], [8.635, 4.656, 10.672], [7.143, 10.233, 10.173], [1.796, 0.036, 7.688], [5.55, 1.588, 6.267], [4.544, 6.226, 8.142], [1.465, 7.748, 10.983], [3.195, 3.532, 8.234], [9.221, 6.956, 9.587], [4.327, 4.28, 12.933], [5.146, 3.005, 13.464], [2.796, 3.718, 16.363], [1.057, 1.199, 8.582], [6.973, 10.341, 8.593], [4.412, 6.795, 5.258], [4.245, 4.676, 7.76], [9.366, 8.758, 5.406], [4.045, 2.17, 8.343], [5.164, 5.112, 11.841], [7.913, 9.271, 5.986], [8.308, 4.665, 6.162], [7.144, 5.593, 5.359], [2.264, 9.379, 8.733], [8.137, 9.833, 12.574], [2.872, 6.86, 5.978], [5.365, 10.351, 8.235], [4.776, 6.55, 9.721], [7.734, 9.245, 7.635], [3.493, 9.441, 11.003], [6.051, 6.814, 5.773], [0.996, 2.603, 10.904], [7.751, 3.126, 6.136], [7.111, 0.23, 11.745], [3.739, 9.61, 13.658], [9.596, 7.12, 15.213], [0.393, 4.357, 15.275], [1.903, 3.441, 7.222], [9.676, 6.725, 12.038], [0.908, 4.65, 6.699], [1.252, 5.141, 11.58], [4.454, 9.2, 12.29], [0.64, 10.018, 6.717], [0.274, 8.526, 6.226], [4.538, 0.976, 7.385], [0.495, 1.22, 10.133], [1.712, 7.989, 5.588], [7.25, 1.803, 12.146], [0.838, 7.458, 20.008], [2.213, 5.755, 21.921], [9.987, 2.183, 19.566], [10.186, 2.26, 21.714], [8.605, 9.167, 18.084], [2.214, 9.256, 21.924], [4.893, 2.216, 19.613], [4.701, 5.78, 19.572], [8.8, 3.881, 19.394], [9.909, 5.705, 19.536], [0.571, 9.222, 14.416], [3.68, 9.254, 23.321], [6.344, 0.511, 22.219], [7.459, 2.262, 21.922], [4.932, 5.76, 21.737], [6.344, 7.509, 22.22], [1.006, 2.425, 18.184], [4.975, 0.508, 23.694], [9.319, 1.709, 14.174], [7.79, 4.011, 23.738], [9.979, 9.197, 19.621], [6.076, 4.068, 19.999], [0.788, 4.057, 20.088], [7.457, 9.261, 21.925], [0.849, 9.223, 18.166], [3.68, 2.254, 23.321], [8.936, 2.259, 23.302], [10.229, 7.51, 23.669], [7.788, 0.512, 23.737], [10.185, 5.758, 21.714], [3.678, 5.754, 23.319], [4.931, 9.26, 21.738], [0.84, 0.51, 20.003], [2.1, 0.422, 18.327], [2.532, 7.504, 23.738], [8.234, 3.676, 16.318], [2.532, 4.004, 23.737], [4.975, 7.506, 23.695], [1.1, 0.504, 22.202], [6.498, 2.178, 18.304], [2.1, 7.54, 18.308], [1.1, 4.004, 22.2], [6.065, 5.857, 18.055], [2.531, 0.504, 23.742], [7.236, 4.142, 18.055], [8.936, 5.758, 23.302], [2.121, 4.142, 18.429], [3.597, 3.936, 19.734], [10.23, 4.006, 23.67], [6.076, 7.492, 20.078], [10.227, 0.509, 23.67], [4.975, 4.008, 23.696], [3.308, 5.836, 17.989], [4.932, 2.261, 21.739], [6.09, 0.465, 20.108], [6.131, 9.267, 18.143], [4.668, 9.286, 19.57], [0.823, 5.708, 18.086], [2.214, 2.253, 21.924], [7.38, 7.533, 18.501], [1.099, 7.505, 22.2], [8.935, 9.259, 23.302], [7.499, 0.383, 18.534], [7.458, 5.76, 21.923], [8.798, 7.444, 19.937], [9.083, 1.523, 17.769], [7.79, 7.509, 23.736], [6.344, 4.01, 22.22], [10.185, 9.259, 21.714], [3.902, 1.427, 15.222], [3.586, 0.541, 19.814], [1.842, 0.997, 13.482], [1.225, 6.823, 13.581], [1.438, 0.706, 16.408], [2.159, 5.348, 15.317], [3.578, 5.18, 13.998], [8.963, 3.096, 11.99], [1.715, 7.341, 16.003], [10.377, 2.24, 16.086], [7.067, 2.739, 14.603], [9.108, 5.199, 15.268], [5.511, 3.346, 16.206], [8.796, 0.46, 20.039], [8.169, 4.326, 13.702], [3.764, 1.972, 17.817], [10.094, 0.074, 12.959], [3.783, 1.402, 13.227], [3.314, 9.266, 17.93], [3.147, 3.346, 12.145], [2.289, 10.261, 14.959], [8.552, 5.92, 17.881], [3.552, 7.548, 19.799]]}, "structure_after_r2SCAN": {"cell_angstrom": [10.5, 10.5, 29.0], "elements": "O Si Si Si O O O Si O O O O O O O Si O O Si Si O O Si O O Si O O Si O Si O Si O Si O O O Si O O O O O Si Si O O O Si O O O O Si O O Si O O O O O Si O Si O Si Si Si O O O O Hf O O O Hf Hf O Hf O Hf Hf O O Hf O O O O Hf O O O O Hf Hf O O O Hf O O Hf O O O O Hf O Hf Hf O O Hf Hf Hf O O O O O O O O O Hf O O Hf Hf Hf Hf O O O O Hf O O O O O O Sc O Y O Y Y Sc O O O O Y Sc O O Sc O O", "tags": "00010101100101010011101101110001011110000001000010010101011110101100010112121211111222221212111212222222112122211212121121221211112122121122211111111111111111111111", "positions_angstrom": [[7.743, 0.365, 5.591], [9.655, 6.299, 8.21], [7.18, 1.645, 6.466], [8.694, 6.061, 10.892], [1.966, 5.513, 5.794], [2.767, 4.016, 9.687], [10.245, 7.582, 7.425], [2.16, 9.09, 10.329], [1.288, 10.371, 10.885], [6.762, 8.245, 5.397], [7.498, 1.3, 8.044], [9.594, 1.026, 10.77], [8.402, 5.485, 7.56], [5.555, 10.338, 12.176], [0.429, 5.288, 8.132], [4.122, 2.215, 16.249], [3.124, 0.401, 6.818], [3.268, 7.054, 7.556], [0.582, 7.404, 14.844], [2.021, 3.778, 11.057], [7.145, 6.433, 11.076], [9.973, 4.476, 5.84], [5.556, 6.336, 11.159], [5.159, 7.555, 12.142], [5.882, 6.712, 7.384], [0.833, 6.598, 11.981], [8.915, 4.509, 10.682], [7.167, 10.189, 10.156], [1.796, 0.036, 7.688], [5.55, 1.588, 6.267], [4.544, 6.226, 8.142], [1.458, 7.761, 10.982], [3.195, 3.532, 8.234], [9.22, 6.899, 9.603], [4.289, 4.102, 12.949], [5.106, 2.806, 13.426], [2.797, 3.204, 16.225], [1.057, 1.199, 8.582], [6.973, 10.341, 8.593], [4.412, 6.795, 5.258], [4.245, 4.676, 7.76], [9.366, 8.758, 5.406], [4.045, 2.17, 8.343], [5.077, 4.95, 11.825], [7.913, 9.271, 5.986], [8.308, 4.665, 6.162], [7.144, 5.593, 5.359], [2.264, 9.379, 8.733], [8.16, 9.682, 12.539], [2.872, 6.86, 5.978], [5.365, 10.351, 8.235], [4.791, 6.47, 9.725], [7.734, 9.245, 7.635], [3.659, 9.232, 10.861], [6.051, 6.814, 5.773], [0.934, 2.596, 10.889], [7.751, 3.126, 6.136], [7.158, 0.123, 11.743], [3.736, 9.368, 13.502], [9.661, 6.799, 15.162], [0.43, 4.051, 15.239], [1.903, 3.441, 7.222], [9.717, 6.679, 12.026], [0.908, 4.65, 6.699], [1.301, 5.127, 11.496], [4.561, 9.026, 12.196], [0.64, 10.018, 6.717], [0.274, 8.526, 6.226], [4.538, 0.976, 7.385], [0.55, 1.166, 10.15], [1.712, 7.989, 5.588], [7.307, 1.686, 12.156], [0.823, 6.935, 19.826], [2.198, 5.227, 21.747], [9.964, 1.661, 19.404], [10.171, 1.732, 21.54], [8.622, 8.64, 17.916], [2.199, 8.728, 21.75], [4.92, 1.694, 19.462], [4.704, 5.28, 19.395], [8.81, 3.387, 19.187], [9.918, 5.186, 19.346], [0.58, 8.966, 14.406], [3.664, 8.726, 23.147], [6.329, -0.017, 22.045], [7.444, 1.734, 21.748], [4.916, 5.232, 21.563], [6.329, 6.981, 22.046], [1.016, 1.937, 18.077], [4.959, -0.02, 23.52], [9.439, 1.484, 13.992], [7.775, 3.483, 23.564], [9.969, 8.676, 19.456], [6.087, 3.546, 19.812], [0.786, 3.576, 19.926], [7.441, 8.733, 21.75], [0.856, 8.747, 18.028], [3.664, 1.726, 23.147], [8.921, 1.731, 23.128], [10.214, 6.982, 23.495], [7.773, -0.016, 23.563], [10.17, 5.23, 21.54], [3.663, 5.226, 23.145], [4.916, 8.732, 21.564], [0.817, 0.002, 19.855], [2.1, -0.064, 18.218], [2.516, 6.976, 23.563], [8.317, 3.136, 16.219], [2.516, 3.476, 23.563], [4.96, 6.978, 23.52], [1.085, -0.024, 22.028], [6.524, 1.639, 18.145], [2.104, 7.073, 18.153], [1.084, 3.476, 22.025], [6.074, 5.346, 17.894], [2.516, -0.024, 23.568], [7.203, 3.605, 17.875], [8.921, 5.23, 23.128], [2.128, 3.628, 18.316], [3.615, 3.454, 19.59], [10.215, 3.478, 23.496], [6.076, 6.976, 19.897], [10.212, -0.019, 23.496], [4.96, 3.48, 23.521], [3.297, 5.336, 17.756], [4.917, 1.733, 21.564], [6.093, -0.071, 19.925], [6.139, 8.738, 17.961], [4.684, 8.779, 19.398], [0.831, 5.191, 17.89], [2.199, 1.725, 21.749], [7.376, 7.016, 18.306], [1.084, 6.977, 22.025], [8.92, 8.731, 23.128], [7.523, -0.147, 18.353], [7.443, 5.232, 21.748], [8.784, 6.89, 19.73], [9.13, 0.979, 17.603], [7.774, 6.981, 23.562], [6.329, 3.482, 22.046], [10.17, 8.731, 21.54], [4.039, 1.015, 15.132], [3.591, 0.037, 19.676], [1.872, 0.771, 13.496], [1.311, 6.684, 13.517], [1.503, 0.314, 16.317], [2.218, 5.002, 15.446], [3.604, 4.981, 14.068], [9.101, 2.934, 12.052], [1.748, 7.033, 15.956], [10.434, 1.877, 15.948], [7.094, 2.464, 14.475], [9.146, 4.894, 15.413], [5.555, 2.97, 16.184], [8.779, -0.063, 19.878], [8.208, 4.106, 13.735], [3.792, 1.517, 17.706], [10.171, -0.194, 12.878], [3.775, 1.18, 13.17], [3.325, 8.794, 17.78], [3.075, 3.223, 12.159], [2.366, 9.913, 14.887], [8.568, 5.421, 17.58], [3.559, 7.03, 19.616]]}, "run_times": ["melt and quench of 2 cells with the learned potential PET-MAD, 64 runs (164 atoms): 2,066 to 5,312 s each on 4 vCPUs (AMD EPYC, Intel Xeon).", "r²SCAN relaxation, 128 runs (164 atoms): 88 to 698 s each on 16 vCPUs (AMD EPYC, Intel Xeon).", "HSE06 single point, 4 runs (164 atoms): 453 to 908 s each on 16 vCPUs (AMD EPYC, Intel Xeon)."]}